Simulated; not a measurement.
{"formula": "C15H14BrCuN3O2", "space_group": "P-1", "property": "Bader charges", "method": {"name": "r²SCAN+rVV10, with Bader's analysis of the density", "program": "our DFT code", "known_error": "In our tests on over 100 crystals, our DFT code's and VASP's mean charges of an element differed by 0.01 e in the median, and by about 0.3 e at most, in perchlorates, where our DFT code's match a calculation with all the electrons."}, "notes": ["Sites are numbered by element in the order of the structure's list, and are given only where an element's atoms differ by 0.05 e or more.", "A Bader charge is not an oxidation state: in a salt it's usually smaller, and in an alloy it also counts how the atoms share the space.", "Our own script averages the atoms' charges, and gives any maximum of the density on a bond between two like atoms of a non-metal or metalloid to those atoms.", "The remaining notes are on the crystal's structure and ground state.", "r²SCAN binds monovalent Cu in oxides too weakly against divalent Cu and the metal, by about 0.1 eV for each Cu atom in our test against measurement. So it makes Cu₂O unstable against CuO and Cu, though the real one is stable. r²SCAN binds monovalent Cu in halides too weakly against divalent Cu and the metal, by 0.3 to 0.5 eV for each Cu atom in our tests against measurement. So it makes the real CuCl, CuBr and CuI unstable, and halides with less Cu too stable.", "Without a U, the gap in r²SCAN+rVV10 of a compound with moments on an open d shell can be several times too narrow.", "r²SCAN+rVV10 can choose the wrong magnetic order, or give one to a crystal that really has none."], "caution": "The crystal's structure or ground state is in some doubt; see the notes after the results.", "structure": {"cell": {"a": 7.952, "b": 9.471, "c": 10.101, "alpha": 92.07, "beta": 90.9, "gamma": 94.28}, "sites": [["N", "2i", 0.128, 0.3953, 0.3139], ["N", "2i", 0.1707, 0.3891, 0.5647], ["N", "2i", 0.2721, 0.5805, 0.0375], ["H", "2i", 0.0213, 0.187, 0.3297], ["H", "2i", 0.0782, 0.851, 0.1965], ["H", "2i", 0.1218, 0.6823, 0.6478], ["H", "2i", 0.1504, 0.8617, 0.4378], ["H", "2i", 0.1552, 0.3219, 0.8881], ["H", "2i", 0.1436, 0.1185, 0.0105], ["H", "2i", 0.1629, 0.566, 0.9816], ["H", "2i", 0.2028, 0.8875, 0.9035], ["H", "2i", 0.282, 0.1952, 0.2259], ["H", "2i", 0.3144, 0.4708, 0.7245], ["H", "2i", 0.3955, 0.6923, 0.8908], ["H", "2i", 0.4701, 0.039, 0.3367], ["H", "2i", 0.4741, 0.1922, 0.7685], ["H", "2i", 0.4768, 0.3413, 0.97], ["Cu", "2i", 0.3001, 0.491, 0.4242], ["C", "2i", 0.0077, 0.7835, 0.2637], ["C", "2i", 0.0095, 0.2946, 0.3714], ["C", "2i", 0.0442, 0.2975, 0.518], ["C", "2i", 0.0477, 0.7904, 0.3978], ["C", "2i", 0.1218, 0.4236, 0.1877], ["C", "2i", 0.1233, 0.3117, 0.7834], ["C", "2i", 0.2098, 0.396, 0.6944], ["C", "2i", 0.2286, 0.0508, 0.058], ["C", "2i", 0.2616, 0.9213, -0.0018], ["C", "2i", 0.2679, 0.5304, 0.1577], ["C", "2i", 0.3041, 0.0933, 0.1797], ["C", "2i", 0.3693, 0.8334, 0.0602], ["C", "2i", 0.3998, 0.6903, -0.0012], ["C", "2i", 0.4111, 0.0057, 0.2421], ["C", "2i", 0.4435, 0.8764, 0.1826], ["O", "2i", 0.0201, 0.3725, 0.1005], ["O", "2i", 0.378, 0.5639, 0.2462], ["Br", "2i", 0.4421, 0.6841, 0.5524]], "relaxed_in": "r²SCAN+rVV10", "starting_structure": "a measured one from the Crystallography Open Database"}, "values": {"mean_charges_e": {"N": -1.31, "H": 0.1, "Cu": 1.04, "C": 0.3, "O": -1.23, "Br": -0.6}, "charges_of_unlike_sites_e": {"H1": 0.05, "H2": 0.1, "H3": 0.09, "H4": 0.09, "H5": 0.09, "H6": 0.05, "H7": 0.52, "H8": 0.05, "H9": 0.05, "H10": 0.11, "H11": 0.06, "H12": 0.06, "H13": 0.07, "H14": 0.05, "C1": -0.03, "C2": 0.38, "C3": 0.51, "C4": -0.01, "C5": 1.56, "C6": -0.02, "C7": 0.51, "C8": -0.05, "C9": -0.04, "C10": 1.49, "C11": -0.06, "C12": -0.02, "C13": 0.36, "C14": -0.04, "C15": -0.03, "O1": -1.26, "O2": -1.2}, "mean_basin_volumes_Å3": {"N": 12.6, "H": 6.3, "Cu": 11.4, "C": 9.8, "O": 16.5, "Br": 37.5}}, "ground_state": {"method": "r²SCAN+rVV10", "program": "our DFT code", "energy_above_hull_meV_per_atom": 206, "magnetic_order": "ferromagnetic", "kind_of_order_is_decided_in_this_method": false}, "notes_on_the_results": {"notes": ["The basins leave out 6% of the cell, where the density is under 0.001 electrons per bohr³.", "The remaining notes are on the crystal's structure and ground state.", "The magnetic order is undecided, since the lowest states are too close to rank with confidence."]}, "run_times": {"this_property": ["Our DFT code, r²SCAN+rVV10 single point with Bader charges (72 atoms, 64 k-points, spin-polarised): 1.8 min on 16 vCPUs (AMD EPYC)."]}}